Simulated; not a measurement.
{"formula": "Mg2Zn3SeS4", "space_group": "I-4m2", "property": "lattice thermal conductivity", "of": {"temperature_K": 300}, "method": {"name": "the phonons' Boltzmann equation with three-phonon, four-phonon and isotope scattering, and wave-like tunnelling between branches, on forces from r²SCAN", "program": "The DFT code, phono3py 4.13 and FourPhonon 1.3, with our own scripts for the force constants", "known_error": "In our test of r²SCAN near 300 K on 44 crystals that are bonded in three dimensions, it lay typically 13% above single crystals' measured values and 50% above polycrystals', and one in ten was off by a factor of 2."}, "notes": ["Mg and Zn are ordered here on sites with like surroundings, over which a real sample may mix them at random. The conductivity is the ordered model's. Scattering by disorder is left out, so the disordered alloy's may be several times lower, above all where it mixes unlike masses.", "The conductivity is a mean over directions, for the perfect lattice as it is at 0 K, whether or not that survives to this temperature.", "The force constants were fitted to the forces in 128 randomly displaced supercells, with Born charges found by perturbation theory with r²SCAN.", "The strongest bonds set the cubic forces' share, which says little of a loosely held atom.", "The carriers' medians are weighted by the heat that each mode carries, and that of the free path needn't be the product of the other two. These medians follow whichever modes still carry the heat, so more scattering can raise them.", "Branches are counted from the lowest at each wavevector.", "The phonons' mesh has 1,014 wavevectors, and a listed mode's share of the heat is that of all its equivalent wavevectors together. The modes nearest Γ also stand for the longer waves that the mesh misses, so their shares, and those of the lowest frequencies, depend on the mesh.", "Tunnelling between branches is in the conductivity, and is left out of the shares of the heat and of the medians.", "The grains' walls are taken to scatter every phonon. The values by axis within one grain have the bulk crystal's tunnelling.", "An element's sites are numbered in the order in which the structure lists them.", "Wavevectors q are in the reciprocal axes of the conventional cell.", "The remaining notes are on the crystal's structure and ground state.", "The gap in r²SCAN is typically 20 to 30% too narrow, by our tests."], "values": {"conductivity_W_per_m_K": 13, "conductivity_by_axis_W_per_m_K": {"a": 16, "b": 16, "c": 8.6}, "isotopically_pure_conductivity_W_per_m_K": 14, "conductivity_in_100_nm_grains_W_per_m_K": 6.5, "conductivity_by_axis_within_one_100_nm_grain_W_per_m_K": {"a": 8.1, "b": 8.1, "c": 3.3}, "frequency_below_which_heat_is_carried_in_100_nm_grains_cm-1": {"50%": 72, "90%": 138}, "percent_of_heat_by_the_lowest_three_branches_in_100_nm_grains": 51, "lattice_thermal_diffusivity_mm2_per_s": 7.6, "isochoric_heat_capacity_MJ_per_m3_K": 1.74, "heat_carriers": {"median_free_path_nm": 110, "median_speed_km_per_s": 2.5, "median_lifetime_ps": 45, "percent_of_heat_capacity_that_carries_half_the_heat": 1.4}, "frequency_below_which_heat_is_carried_cm-1": {"50%": 54, "90%": 104}, "percent_of_heat_by_frequency_cm-1": {"0 to 20": 9, "20 to 40": 20, "40 to 60": 30, "60 to 80": 21, "80 to 100": 8, "100 to 120": 4, "120 to 140": 2, "over 140": 5}, "percent_of_heat_by_branch": {"1": 25, "2": 22, "3": 21, "4": 7, "5": 5, "6": 4, "7 to 30": 15}, "modes_that_carry_the_most_heat": [{"branch": 3, "at": "q = (1/13, 0, 0)", "equivalent_wavevectors": 4, "frequency_cm-1": 37, "speed_km_per_s": 5.5, "lifetime_ps": 93, "percent_of_heat": 3.5}, {"branch": 2, "at": "q = (1/13, 0, 1/3)", "equivalent_wavevectors": 8, "frequency_cm-1": 20, "speed_km_per_s": 2.7, "lifetime_ps": 220, "percent_of_heat": 3.2}, {"branch": 3, "at": "q = (1/13, 0, 1/3)", "equivalent_wavevectors": 8, "frequency_cm-1": 45, "speed_km_per_s": 5.3, "lifetime_ps": 46, "percent_of_heat": 2.7}, {"branch": 1, "at": "q = (1/13, 0, 1/3)", "equivalent_wavevectors": 8, "frequency_cm-1": 18, "speed_km_per_s": 2.5, "lifetime_ps": 190, "percent_of_heat": 2.3}, {"branch": 3, "at": "q = (0, 0, 1/3)", "equivalent_wavevectors": 2, "frequency_cm-1": 20, "speed_km_per_s": 5.1, "lifetime_ps": 250, "percent_of_heat": 2.0}, {"branch": 2, "at": "q = (2/13, 1/13, 1/3)", "equivalent_wavevectors": 16, "frequency_cm-1": 43, "speed_km_per_s": 3.1, "lifetime_ps": 70, "percent_of_heat": 1.8}, {"branch": 2, "at": "q = (1/13, 0, 0)", "equivalent_wavevectors": 4, "frequency_cm-1": 22, "speed_km_per_s": 3.3, "lifetime_ps": 120, "percent_of_heat": 1.7}, {"branch": 3, "at": "q = (1/13, 1/13, 1/3)", "equivalent_wavevectors": 8, "frequency_cm-1": 50, "speed_km_per_s": 3.7, "lifetime_ps": 63, "percent_of_heat": 1.5}], "heat_capacity_weighted_anharmonic_linewidth_percent_of_frequency": 1.3, "cubic_forces_at_classical_thermal_displacements_percent_of_harmonic": 20, "four_phonon_percent_of_heat_carrying_phonons_scattering": 13, "tunnelling_percent_of_conductivity": 2}, "structure": {"cell": {"a": 3.917, "c": 27.898}, "sites": [["Mg", "4e", 0, 0, 0.1925], ["Zn", "2a", 0, 0, 0], ["Zn", "4e", 0, 0, 0.4066], ["Se", "2c", 0, 0.5, 0.25], ["S", "4f", 0, 0.5, 0.0467], ["S", "4f", 0, 0.5, 0.6403]], "relaxed_in": "r²SCAN", "starting_structure": "a calculated one, made by putting other elements into a structure from the Materials Project or the Crystallography Open Database and relaxing it with the learned potential PET-OMat"}, "ground_state": {"method": "r²SCAN", "program": "dft", "energy_above_hull_meV_per_atom": 41, "magnetic_order": "none"}, "notes_on_the_results": {"notes": ["The conductivity would be 15% higher without four-phonon scattering, and 2% lower in the relaxation-time approximation.", "Our own correction for the longest sound waves, which phono3py's mesh samples poorly, gives 10% of the conductivity.", "Tunnelling isn't calculated again for the mean values without four-phonon scattering, with one isotope of each element and in grains, but is held at 0.21 W/(m K).", "By the fitted force constants, the lowest optical mode at Γ is 60 cm⁻¹, moving the atoms mostly perpendicular to c, with 48% of its kinetic energy on Se, 25% on Zn (18% on Zn2), 16% on Mg and 11% on S; and the lowest mode of the waves that double the cell, at the zone-boundary point q = (0, 0, 1), is 31 cm⁻¹, moving the atoms mostly perpendicular to c, with 60% of its kinetic energy on Zn (38% on Zn2 and 22% on Zn1) and 31% on S (19% on S1 and 12% on S2). Under 40 cm⁻¹ the fit can be off by tens of cm⁻¹, and can hide a weak instability.", "A separate calculation of its harmonic spectrum, by frozen waves, found no imaginary mode at its own wavevectors."]}, "run_times": {"this_property": ["Drawing of randomly displaced supercells: 2 s on 4 vCPUs (AMD EPYC).", "r²SCAN single point, 108 runs: from 9 s (50 atoms, 5 k-points) to 32 s (50 atoms, 2×2×2 k-mesh) on 16 vCPUs (AMD EPYC), summing to 27 min.", "r²SCAN single point, 24 runs (30 atoms, 12 k-points): 23 to 39 s each on 4 vCPUs (AMD EPYC), summing to 11 min.", "r²SCAN DFPT permittivity and Born charges with their ground state (10 atoms, 81 k-points, further k-points of its own for the field's response): 20 s on 16 vCPUs (AMD EPYC).", "phono3py and FourPhonon, phonon Boltzmann transport with three-phonon scattering and randomly sampled four-phonon processes, after a fit of force constants to given forces (10 atoms, 1,014 three-phonon q-points): 4.4 min on 16 vCPUs (Intel Xeon).", "Together these used 9.2 vCPU-hours."]}}